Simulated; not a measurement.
{"formula": "Ca3SiO5", "space_group": "R3m", "property": "point defect", "of": {"defect": "As on Si's site", "site": ["Si", "3a", 0, 0, 0.4379]}, "method": {"name": "r²SCAN supercell at one k-point, searched from several starting structures in PBEsol, relaxed in VASP, given its energies by single points in our DFT code, corrected for its size, and set against HSE06's band edges", "program": "VASP 6.6.1 for the supercells' structures, with our DFT code for their energies, our DFT code for the band edges and the permittivity, and pydefect 0.10.1 for the correction", "known_error": "Twenty donors' levels were 0.15 eV from measured ones on average, but the seven deeper than 0.1 eV were 0.4 off and the worst 1.4; formation energies were 0.5 eV off for Schottky and Frenkel pairs, nearly all in halides, and a like calculation of neutral oxygen vacancies was 0.8 eV off. All those tests but the oxygen vacancies' had VASP's energies for the supercells, and not our DFT code's. The cells weren't relaxed again in our DFT code, which would usually change the energies only slightly. A capture's relaxation and emission peak are more sensitive to that."}, "notes": ["The remaining notes are on the crystal's structure and ground state.", "The gap in r²SCAN is typically 20 to 30% too narrow, by our tests."], "caution": "Some of these results are doubtful; see the notes after them.", "values": {"host_band_gap_eV": 4.82, "stable_charges": [1, -1, -3], "further_charges_may_be_stable": true, "transition_levels": [{"charges": "+1/-1", "above_valence_band_eV": 3.05, "below_conduction_band_eV": 1.77}, {"charges": "-1/-3", "above_valence_band_eV": null, "below_conduction_band_eV": null}], "formation_energy_with_fermi_level_at_valence_band_top_eV": {"+1": -2.02, "0": 1.65, "-1": 4.08, "-2": 8.48, "-3": 12.84}, "formation_energy_with_fermi_level_in_mid_gap_eV": 0.39, "growth_for_these_energies": {"favours_the_defect": "most", "chemical_potentials_from_elements_at_0_K_eV": {"As": 0.0, "Si": -5.08}, "in_equilibrium_with": ["the phases into which the crystal would decompose, in its place", "elemental As", "solid CaO from the Materials Project", "solid Ca₅SiO₄(AsO₄)₂ (structure by analogy)"]}}, "structure": {"cell": {"a": 7.118, "c": 25.142}, "sites": [["Ca", "9b", 0.1505, 0.8495, 0], ["Ca", "9b", 0.1663, 0.8337, 0.7769], ["Ca", "9b", 0.1828, 0.8172, 0.5547], ["Si", "3a", 0, 0, 0.2239], ["Si", "3a", 0, 0, 0.4379], ["Si", "3a", 0, 0, 0.6587], ["O", "3a", 0, 0, 0.059], ["O", "3a", 0, 0, 0.1595], ["O", "3a", 0, 0, 0.3721], ["O", "3a", 0, 0, 0.5928], ["O", "3a", 0, 0, 0.8294], ["O", "3a", 0, 0, 0.945], ["O", "9b", 0.1239, 0.8761, 0.6815], ["O", "9b", 0.125, 0.875, 0.4599], ["O", "9b", 0.208, 0.792, 0.9109]], "relaxed_in": "r²SCAN", "starting_structure": "a calculated one from the Materials Project"}, "ground_state": {"method": "r²SCAN", "program": "our DFT code", "energy_above_hull_meV_per_atom": 52, "magnetic_order": "none"}, "notes_on_the_results": {"notes": ["The perfect crystal gains by a distortion that a defect or a carrier set off in another calculation, so it is probably unstable at 0 K, and these numbers are for the undistorted form.", "Charges from +1 to −3 were calculated, in a supercell of 108 atoms whose images lie 11.7 Å apart. There, at one mean-value k-point, away from Γ, VASP relaxed 20 defect structures with PBEsol, and then, with r²SCAN, the best at each charge that the defect held. A relaxation stops, often at its first step in the second functional, once it is predicted to gain under 4 meV more in the first or 8 meV in the second, and that gain is counted. One that runs out of steps may have up to 50 meV left. The size correction (after Kumagai and Oba) uses a static permittivity of 8.9 to 10.8 by axis. Of three sites it is on the one that is lowest at a charge of +1, by 0.12 and 0.12 eV in PBEsol. Its other charges were started only there, and on another site its levels may differ.", "Aligned by the mean electrostatic potential, HSE06's valence-band top lies 0.74 eV below r²SCAN's, and its conduction-band bottom 0.28 eV above r²SCAN's, whose gap is 3.80 eV with the supercell's settings. Unless it is said below, a deep level stays put while those edges move, so its depth changes by that edge's shift.", "The formation energies and levels are from single points in our DFT code with r²SCAN, at the same k-point, on the structures that VASP relaxed: the perfect cell's and the defect's at charges of +1, 0, −1, −2 and −3. The elements' energies are our DFT code's too, as the chemical potentials are. The structures, the spins, the orbitals that decide which states count and the relaxation that follows a capture are VASP's. So are r²SCAN's own gap and band edges above, and the energy by which the perfect crystal traps a carrier, which therefore compares only roughly with the energies here.", "The level (+1/−1) takes more than one electron at once (negative U), and there the charge 0 lies 0.62 eV higher. A charge between −1 and −3 may be stable too.", "At a charge of +1, it has 4 O at 1.69 Å, where Si had 4 O at 1.64 Å. At a charge of −1, it has 3 O at 1.75 Å, where Si had 4 O at 1.64 Å (of which 1 O is now 3.20 Å away), and one O atom has moved 1.7 Å away from the defect's site. At a charge of −3, it has 2 O at 1.80 Å, where Si had 4 O at 1.64 Å (of which 2 O are now 2.88 to 4.16 Å away), and lies 0.7 Å off the site, and 2 O atoms have moved 1.6 to 1.9 Å off their sites.", "These energies put the crystal 52 meV per atom above its competing phases of other formulas, so it is taken as level with them, which narrows the chemical potentials' range or fixes them.", "O₂ is taken as no richer than at 1000 K and 1 bar, and all else is at 0 K. With the Fermi level less than 2.02 eV above the valence-band top, or less than 0.74 eV below the conduction-band bottom, its energy is below zero, so it would form until it had pushed the Fermi level back. No growth is in equilibrium with so unstable a crystal. Its own atoms' chemical potentials are on average 0.05 eV higher than those that are used, and one element's may be several times that, which would shift the formation energies, but not the levels.", "Only the nearest neighbours are listed, so longer bonds may be left out. HSE06 often makes so wide a gap too narrow, by a few tenths of an eV or, in the widest, by over 2 eV, so levels may lie further from one edge or both than is given, and one just inside the true gap may be missed. The edges' error also passes into the formation energies of charged states, and of those with a shallow or localised carrier.", "At one or more charges, the potentials at the distant atoms, on which the correction for the supercell's size is aligned, disagree among themselves. So that correction is unusually uncertain there, and the values that it's likeliest to spoil aren't given.", "The remaining notes are on the crystal's structure and ground state.", "Another structure of this formula, one from the Materials Project in space group P-1, lies 36 meV per atom below the crystal."]}, "run_times": {"this_property": ["Our DFT code, r²SCAN single point, 7 runs: from 12 s (27 atoms, 25 k-points) to 2.2 min (108 atoms, 1 k-point, spin-polarised, charged cell) on 4 vCPUs, summing to 8.5 min.", "Our DFT code, HSE06 single point (27 atoms, 16 k-points): 40 s on 16 vCPUs (AMD EPYC).", "Our DFT code, r²SCAN single point with band energies (27 atoms, 4×4×4 k-mesh, bands at 4 k-points): 22 s on 4 vCPUs (AMD EPYC).", "Our DFT code, r²SCAN DFPT Γ-point phonons, permittivity and Born charges with their ground state (27 atoms, 25 k-points, further k-points of its own for the field's response): 68 s on 16 vCPUs (AMD EPYC).", "pydefect, finite-size charge corrections, 25 runs: 2 to 4 s each on 4 vCPUs, summing to 73 s.", "Its runs, timed or not, include those on the perfect crystal, and any on an element, but not those behind its hull of competing phases."]}}